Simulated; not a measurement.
{"material": "amorphous SiO₂/largely crystalline HfO₂ with an oxide layer of 75% B and 25% Tm", "family": "dipole layers between amorphous silica and largely crystalline hafnia", "design": {"dopant": "Tm", "codopant": "B", "share": 75}, "added_cations_1e14_per_cm2": {"B": 5.44, "Tm": 1.81}, "method": "Learned potentials made this structure. NEP89 quenched the two films, and PET-MAD relaxed them, and then, with every mass set to 25 u, melted the middle of the stack at 5000 K, held it at 3200 K for 4.5 ps, cooled it to 1400 K in 9 ps and then to 100 K, and relaxed it. r²SCAN in our DFT code at 500 eV (PAW, Γ point, dipole correction) then relaxed it for up to 12 steps, towards 0.12 eV/Å. Atoms tagged 0 stayed where the potentials put them, and those tagged 2 moved as one body. The undoped stacks' and crystalline oxides' values were calculated beforehand in our DFT code, with the same PAW files. A threshold shift is the vacuum step of a blank, which is the same stack with a layer of HfO₂, less this stack's. The learned potential is poor for open 4f shells, so it melted Lu in place of Tm, and only the DFT relaxation tells the two apart. There Tm is trivalent, with its 4f electrons held in the core, so their levels are left out of the gap.", "check_against_measurements": "This method missed its check: for six elements, differences between mean shifts were 0.32 V off, where 0.25 was allowed and predicting no change gives 0.44. That supports a large change's direction, and not its size. The other quantities are unchecked. No measured shift was compared for B. No measured shift was compared for Tm.", "limits": "There is no silicon channel, gate metal or fixed charge, and the layer was put at the interface by hand. The potentials have no explicit long-range electrostatics. PET-MAD's energies favour large dipoles more than r²SCAN's do, so it probably exaggerates differences between layers. The slab's free faces can set its gap. The melt's height is fixed by an assumed volume for each oxide, which the added thickness mostly repeats.", "note": "This is one small glass. Its step scatters from glass to glass by 0.6 to 1.2 V, depending on the layer, so only the mean of many is a prediction. A state's shares are as our DFT code divides it among the atoms, and another division would give other shares.", "caution": "Some of these results are doubtful; see the notes after them.", "zero_of_the_shifts": "The blank only adds HfO₂ to HfO₂, which should shift nothing, yet its vacuum step lies 0.26 ± 0.05 V from that of the stack with no layer, for an unknown cause. So the zero of these shifts is unsure by about that much, and those from the blank were mostly more negative than the measured ones. This layer's mean shift is negative from the blank and positive from the stack with no layer, so the calculation doesn't show which way it moves a threshold.", "threshold_shift_of_all_cells_V": {"mean": -0.228, "standard_error": 0.086, "cells": 127, "mean_from_the_stack_with_no_layer": 0.036}, "r2SCAN": {"vacuum_step_hafnia_less_silica_eV": -1.647, "slab_gap_eV": 4.514, "highest_filled_state_shares": {"Si": 0.0, "O": 0.95, "Hf": 0.05, "Tm": 0.0, "B": 0.0}, "lowest_empty_state_shares": {"Si": 0.0, "O": 0.39, "Hf": 0.6, "Tm": 0.0, "B": 0.0}, "threshold_shift_V": -0.658, "largest_force_left_eV_per_angstrom": 0.062, "dopants": {"B": {"effective_coordination_number": 2.97, "oxygen_bond_angstrom": 1.371, "share_of_its_oxygens_on_Si": 0.24, "share_of_its_oxygens_on_Hf": 0.76}, "Tm": {"effective_coordination_number": 5.72, "oxygen_bond_angstrom": 2.21, "share_of_its_oxygens_on_Si": 0.4, "share_of_its_oxygens_on_Hf": 0.7}}, "Si_O_Si_bridges": 42, "oxygens_on_one_Si": 12, "O_O_bonds": 0}, "structure_from_the_learned_potentials": {"cell_angstrom": [10.5, 10.5, 29.0], "elements": "Si O Si Si Si O O Si O O Si O O O O O Si O Si O O O O Si O Si Si O O O O Si O O O Si Si Si O O O Si Si Si Si O Si O O O O O O Si O O Si O O O O O O O O O Si O O Si O O Hf Hf O O O O Hf O Hf O O O O O O O Hf O O O O Hf Hf O O O Hf Hf O O Hf Hf O O O Hf O O O O O O O Hf Hf O Hf O O O O O O O O Hf O Hf O Hf Hf O O Hf O Hf O Hf O Hf Hf O O O Tm B O O O O O B B O O B B B O O Tm O", "tags": "00010100000110000111010101100011010000111011011010101100001101001110101121222121112211121121222212212221221122112221221111221112121121122122111111111111111111111111", "positions_angstrom": [[4.517, 4.554, 6.343], [3.075, 4.313, 7.037], [4.161, 9.939, 6.36], [0.203, 7.879, 12.054], [8.043, 7.101, 6.426], [4.014, 0.434, 10.404], [4.951, 3.144, 5.687], [3.866, 0.668, 8.841], [1.1, 3.578, 8.703], [8.564, 9.489, 8.792], [5.426, 1.963, 6.704], [8.412, 10.346, 11.497], [10.471, 2.052, 12.611], [9.339, 2.092, 8.432], [1.422, 2.11, 6.596], [8.844, 5.83, 5.83], [1.598, 0.598, 7.177], [5.994, 0.502, 11.813], [0.853, 1.381, 13.74], [1.772, 8.25, 12.183], [9.036, 8.365, 6.488], [6.247, 6.673, 12.425], [6.899, 2.22, 7.269], [0.276, 5.27, 13.25], [2.257, 0.732, 8.655], [6.214, 7.327, 10.952], [8.671, 9.155, 10.393], [7.51, 6.721, 7.924], [4.508, 1.939, 8.058], [8.569, 0.456, 6.535], [9.547, 2.404, 17.695], [2.442, 9.312, 13.187], [5.689, 4.797, 7.45], [3.815, 2.615, 20.043], [2.621, 10.382, 6.141], [6.006, 6.187, 8.222], [9.541, 4.578, 6.545], [8.461, 1.982, 7.05], [5.198, 8.582, 10.824], [5.826, 6.206, 9.832], [10.153, 8.584, 10.719], [9.264, 9.726, 7.324], [5.579, 8.296, 16.264], [5.704, 6.576, 13.945], [1.624, 3.633, 7.15], [1.621, 0.187, 13.047], [7.438, 0.809, 12.42], [5.227, 0.574, 5.889], [7.677, 7.922, 10.67], [0.638, 4.596, 6.286], [6.528, 5.472, 14.821], [5.017, 7.252, 7.502], [2.257, 8.756, 14.686], [4.8, 10.01, 11.459], [9.304, 4.631, 8.179], [4.519, 5.859, 5.352], [5.155, 7.275, 5.875], [0.322, 10.137, 7.369], [9.095, 9.466, 15.291], [3.955, 9.657, 12.785], [6.736, 7.377, 5.491], [2.015, 2.35, 14.437], [4.384, 8.617, 5.454], [4.37, 9.854, 8.0], [2.782, 4.324, 15.271], [9.718, 3.572, 10.624], [9.337, 3.089, 12.115], [8.979, 3.137, 6.028], [6.075, 7.958, 14.78], [10.008, 3.449, 9.064], [10.446, 0.901, 14.988], [9.434, 4.355, 13.126], [3.776, 2.892, 22.128], [1.597, 6.465, 19.297], [9.02, 1.481, 21.642], [3.779, 1.52, 23.602], [2.029, 4.01, 21.825], [3.557, 5.611, 19.357], [0.278, 2.896, 22.123], [6.982, 5.301, 19.805], [5.51, 1.489, 19.515], [1.251, 6.617, 17.266], [5.525, 1.482, 21.642], [3.774, 6.78, 23.573], [0.345, 7.9, 19.997], [9.127, 7.736, 18.057], [8.883, 10.376, 18.435], [2.032, 9.267, 21.814], [5.541, 6.54, 19.46], [6.288, 10.225, 19.369], [7.277, 4.341, 23.646], [5.342, 3.096, 15.404], [3.774, 4.338, 23.648], [0.28, 8.15, 22.094], [5.525, 5.488, 23.211], [9.025, 4.007, 21.831], [7.204, 0.716, 14.029], [3.783, 9.576, 23.632], [9.03, 0.226, 23.219], [9.896, 5.97, 16.463], [5.525, 4.008, 21.836], [0.279, 4.34, 23.64], [7.28, 8.147, 22.098], [3.532, 2.587, 16.3], [0.276, 6.78, 23.566], [5.522, 6.735, 21.62], [2.24, 8.882, 18.474], [8.697, 6.224, 19.484], [5.534, 9.265, 21.817], [2.029, 6.74, 21.615], [0.593, 6.032, 14.658], [2.328, 1.362, 17.416], [7.274, 1.522, 23.603], [0.281, 9.578, 23.632], [0.279, 1.521, 23.593], [9.259, 1.645, 19.475], [3.781, 8.148, 22.095], [7.274, 6.78, 23.574], [6.175, 1.232, 15.66], [5.122, 4.976, 17.81], [4.199, 0.735, 15.485], [3.956, 8.176, 19.913], [9.021, 6.736, 21.616], [7.284, 9.577, 23.637], [8.886, 7.137, 15.215], [2.987, 3.826, 17.879], [0.533, 0.325, 19.57], [2.029, 5.488, 23.204], [3.557, 0.068, 19.516], [7.274, 2.894, 22.129], [0.386, 2.764, 20.022], [7.376, 9.087, 18.304], [9.027, 5.488, 23.206], [0.005, 5.374, 19.258], [7.243, 7.826, 19.934], [5.532, 0.226, 23.221], [2.033, 1.484, 21.64], [6.614, 4.442, 16.424], [9.029, 9.265, 21.814], [2.032, 0.226, 23.218], [6.165, 7.472, 17.591], [2.082, 1.727, 19.43], [0.116, 9.234, 18.487], [7.34, 2.364, 19.888], [3.998, 8.124, 16.477], [7.796, 2.78, 16.168], [2.774, 9.913, 16.465], [9.13, 3.057, 16.606], [9.823, 8.364, 13.344], [8.186, 5.348, 17.472], [7.915, 2.344, 12.125], [1.595, 4.301, 13.137], [0.552, 9.752, 16.562], [9.249, 8.265, 14.59], [3.281, 9.247, 19.345], [0.179, 6.269, 11.99], [6.291, 9.762, 16.6], [2.131, 3.737, 14.249], [3.866, 4.703, 18.345], [10.186, 10.213, 15.599], [5.277, 1.937, 17.58], [4.133, 6.385, 13.991], [2.616, 6.649, 15.334], [9.882, 4.014, 15.989]]}, "structure_after_r2SCAN": {"cell_angstrom": [10.5, 10.5, 29.0], "elements": "Si O Si Si Si O O Si O O Si O O O O O Si O Si O O O O Si O Si Si O O O O Si O O O Si Si Si O O O Si Si Si Si O Si O O O O O O Si O O Si O O O O O O O O O Si O O Si O O Hf Hf O O O O Hf O Hf O O O O O O O Hf O O O O Hf Hf O O O Hf Hf O O Hf Hf O O O Hf O O O O O O O Hf Hf O Hf O O O O O O O O Hf O Hf O Hf Hf O O Hf O Hf O Hf O Hf Hf O O O Tm B O O O O O B B O O B B B O O Tm O", "tags": "00010100000110000111010101100011010000111011011010101100001101001110101121222121112211121121222212212221221122112221221111221112121121122122111111111111111111111111", "positions_angstrom": [[4.517, 4.554, 6.343], [3.075, 4.313, 7.037], [4.161, 9.939, 6.36], [0.437, 7.834, 11.934], [8.043, 7.101, 6.426], [4.105, 0.404, 10.389], [4.951, 3.144, 5.687], [3.866, 0.668, 8.841], [1.1, 3.578, 8.703], [8.564, 9.489, 8.792], [5.426, 1.963, 6.704], [8.523, 10.234, 11.445], [10.729, 1.987, 12.515], [9.339, 2.092, 8.432], [1.422, 2.11, 6.596], [8.844, 5.83, 5.83], [1.598, 0.598, 7.177], [6.142, 0.623, 11.753], [1.134, 1.289, 13.613], [2.018, 8.179, 12.029], [9.036, 8.365, 6.488], [6.474, 6.603, 12.329], [6.899, 2.22, 7.269], [0.557, 5.222, 13.148], [2.257, 0.732, 8.655], [6.437, 7.299, 10.888], [8.829, 9.064, 10.344], [7.51, 6.721, 7.924], [4.508, 1.939, 8.058], [8.569, 0.456, 6.535], [9.909, 2.18, 17.533], [2.707, 9.204, 13.058], [5.689, 4.797, 7.45], [4.254, 2.439, 19.897], [2.621, 10.382, 6.141], [6.006, 6.187, 8.222], [9.541, 4.578, 6.545], [8.461, 1.982, 7.05], [5.58, 8.67, 10.734], [5.864, 6.208, 9.826], [10.352, 8.566, 10.622], [9.264, 9.726, 7.324], [5.944, 8.152, 16.159], [6.04, 6.441, 13.863], [1.624, 3.633, 7.15], [1.882, 0.081, 12.926], [7.62, 0.739, 12.367], [5.227, 0.574, 5.889], [7.956, 7.74, 10.609], [0.638, 4.596, 6.286], [6.918, 5.334, 14.676], [5.017, 7.252, 7.502], [2.581, 8.628, 14.552], [5.029, 10.039, 11.382], [9.304, 4.631, 8.179], [4.519, 5.859, 5.352], [5.155, 7.275, 5.875], [0.322, 10.137, 7.369], [9.429, 9.366, 15.258], [4.228, 9.549, 12.692], [6.736, 7.377, 5.491], [2.316, 2.262, 14.259], [4.384, 8.617, 5.454], [4.37, 9.854, 8.0], [3.049, 4.224, 15.136], [9.788, 3.566, 10.628], [9.555, 3.03, 12.123], [8.979, 3.137, 6.028], [6.427, 7.825, 14.672], [10.008, 3.449, 9.064], [10.772, 0.799, 14.884], [9.718, 4.296, 13.122], [4.223, 2.683, 21.989], [1.999, 6.202, 19.207], [9.466, 1.272, 21.503], [4.225, 1.311, 23.463], [2.476, 3.801, 21.686], [3.989, 5.419, 19.272], [0.724, 2.686, 21.984], [7.413, 5.105, 19.718], [5.953, 1.299, 19.381], [1.604, 6.476, 17.189], [5.972, 1.272, 21.503], [4.221, 6.571, 23.434], [0.783, 7.679, 19.86], [9.574, 7.508, 17.894], [9.337, 10.13, 18.347], [2.478, 9.058, 21.675], [5.974, 6.34, 19.339], [6.745, 10.037, 19.219], [7.724, 4.132, 23.507], [5.671, 2.995, 15.329], [4.22, 4.129, 23.509], [0.727, 7.941, 21.955], [5.972, 5.279, 23.072], [9.472, 3.798, 21.692], [7.454, 0.507, 13.954], [4.23, 9.367, 23.493], [9.477, 0.016, 23.08], [10.219, 5.894, 16.342], [5.972, 3.799, 21.697], [0.726, 4.131, 23.502], [7.726, 7.938, 21.959], [3.846, 2.496, 16.125], [0.723, 6.571, 23.427], [5.969, 6.526, 21.481], [2.685, 8.736, 18.324], [9.12, 6.014, 19.367], [5.981, 9.056, 21.678], [2.476, 6.531, 21.476], [0.914, 5.982, 14.544], [2.721, 1.236, 17.281], [7.721, 1.313, 23.464], [0.728, 9.369, 23.493], [0.726, 1.312, 23.454], [9.704, 1.428, 19.323], [4.228, 7.938, 21.956], [7.721, 6.571, 23.435], [6.494, 1.096, 15.594], [5.553, 4.796, 17.718], [4.533, 0.646, 15.337], [4.4, 7.99, 19.763], [9.468, 6.527, 21.477], [7.73, 9.368, 23.498], [9.184, 7.044, 15.09], [3.382, 3.713, 17.734], [0.986, 0.116, 19.418], [2.475, 5.279, 23.065], [4.022, -0.116, 19.36], [7.721, 2.685, 21.99], [0.828, 2.547, 19.876], [7.805, 8.897, 18.152], [9.473, 5.279, 23.068], [0.421, 5.129, 19.23], [7.692, 7.628, 19.777], [5.979, 0.017, 23.082], [2.48, 1.275, 21.501], [6.998, 4.312, 16.286], [9.476, 9.056, 21.676], [2.479, 0.017, 23.079], [6.549, 7.298, 17.45], [2.525, 1.524, 19.3], [0.577, 9.012, 18.349], [7.786, 2.162, 19.757], [4.363, 7.994, 16.354], [8.161, 2.64, 16.03], [3.158, 9.798, 16.325], [9.496, 2.91, 16.481], [10.112, 8.34, 13.251], [8.55, 5.196, 17.366], [8.152, 2.266, 12.189], [1.868, 4.245, 13.001], [0.941, 9.642, 16.432], [9.549, 8.194, 14.5], [3.735, 9.064, 19.188], [0.4, 6.218, 11.892], [6.639, 9.618, 16.5], [2.41, 3.654, 14.096], [4.29, 4.537, 18.24], [10.537, 10.115, 15.514], [5.667, 1.758, 17.467], [4.481, 6.204, 13.98], [2.937, 6.535, 15.266], [10.234, 3.909, 15.916]]}, "notes_on_the_results": {"known_limit": "Where our DFT code holds a lanthanide's 4f shell in the core, it uses pslibrary's PAW files with an added f projector. That projector was set by agreement with VASP, so a repeat in VASP isn't wholly independent. "}, "run_times": ["melt and quench of 2 cells with the learned potential PET-MAD, 64 runs (164 atoms): 2,099 to 4,952 s each on 4 vCPUs (AMD EPYC, Intel Xeon).", "r²SCAN relaxation in our DFT code, 128 runs (164 atoms): 104 to 811 s each on 16 vCPUs (AMD EPYC, Intel Xeon).", "HSE06 single point in our DFT code, 4 runs (164 atoms): 453 to 1,046 s each on 16 vCPUs (AMD EPYC, Intel Xeon)."]}